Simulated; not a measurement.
{"series": "The ions of RuFₙ(CO)4, in the gas", "what_changes": "the number of F ligands, n", "about": "These values are gathered from the members' own records, and the series may have further members that aren't given here. A pair of members is compared in the methods that have both. The methods disagree on it if two put it in opposite orders, each by more than any stated margin, and it's otherwise too close to tell if one is within that margin. Signs are counted likewise. A percentage is null where the mean size is within the margin. Agreement between methods doesn't show that they're right.", "quantities": [{"quantity": "the vertical ionisation energy, in eV", "methods_and_checks": ["Single points in PySCF, in a triple-zeta basis with diffuse functions (quadruple zeta for CCSD(T)), on ωB97X-D3(BJ) structures, with a shared spin–orbit shift and, unless the value is vertical, zero-point energy. A member may never have been made. The check that follows covers only the members that are marked as within it. On 24 measured vertical ionisation energies of transition metals' compounds (d⁰ and d¹⁰ halides and oxides, metallocenes and two carbonyls), ωB97M-V is off by a mean of 0.22 eV (2.3%), which passes the limit of 5% that was set beforehand, as do its trends."], "members": [{"member": "Ru(CO)4", "ωB97M-V": 8.12, "PBE0-D3(BJ)": 8.32, "r²SCAN-D4": 8.47, "B2GP-PLYP-D3(BJ)": 8.61, "CCSD(T)": 8.35}, {"member": "RuF(CO)4", "ωB97M-V": 7.88, "PBE0-D3(BJ)": 8.06, "r²SCAN-D4": 8.11, "B2GP-PLYP-D3(BJ)": 8.08}, {"member": "RuF2(CO)4", "ωB97M-V": 9.83, "PBE0-D3(BJ)": 9.79, "r²SCAN-D4": 9.65, "B2GP-PLYP-D3(BJ)": 9.98}], "agreement": {"margin": 0.05, "all methods": {"on_each_member's_sign": {"agree": 3, "disagree": 0}, "on_each_pair's_order": {"agree": 3, "disagree": 0}}, "PBE0-D3(BJ) against ωB97M-V": {"on_each_member's_sign": {"agree": 3, "disagree": 0}, "on_each_pair's_order": {"agree": 3, "disagree": 0}, "mean_difference": 0.113, "mean_absolute_difference_as_percent_of_the_mean_size": 1.6, "mean_absolute_difference_in_changes_between_members_as_percent_of_their_mean_size": 12.3}, "r²SCAN-D4 against ωB97M-V": {"on_each_member's_sign": {"agree": 3, "disagree": 0}, "on_each_pair's_order": {"agree": 3, "disagree": 0}, "mean_difference": 0.133, "mean_absolute_difference_as_percent_of_the_mean_size": 2.9, "mean_absolute_difference_in_changes_between_members_as_percent_of_their_mean_size": 27.2}, "B2GP-PLYP-D3(BJ) against ωB97M-V": {"on_each_member's_sign": {"agree": 3, "disagree": 0}, "on_each_pair's_order": {"agree": 3, "disagree": 0}, "mean_difference": 0.28, "mean_absolute_difference_as_percent_of_the_mean_size": 3.3, "mean_absolute_difference_in_changes_between_members_as_percent_of_their_mean_size": 17.4}}}, {"quantity": "the adiabatic ionisation energy, in eV", "methods_and_checks": ["Single points in PySCF, in a triple-zeta basis with diffuse functions (quadruple zeta for CCSD(T)), on ωB97X-D3(BJ) structures, with a shared spin–orbit shift and, unless the value is vertical, zero-point energy. A member may never have been made. Each ion has the lowest form that any start reached. Other isomers weren't searched for, and may lie lower. The check that follows covers only the members that are marked as within it. On 23 measured adiabatic ionisation energies of transition metals' compounds (small oxides, carbonyls, Cp compounds and three monofluorides), ωB97M-V is off by a mean of 0.22 eV (2.9%), which passes the limit of 5% that was set beforehand, as do its trends."], "members": [{"member": "Ru(CO)4", "ωB97M-V": 7.14, "PBE0-D3(BJ)": 7.47, "r²SCAN-D4": 7.72, "B2GP-PLYP-D3(BJ)": 7.79, "CCSD(T)": 7.47}, {"member": "RuF(CO)4", "ωB97M-V": 7.46, "PBE0-D3(BJ)": 7.63, "r²SCAN-D4": 7.75, "B2GP-PLYP-D3(BJ)": 7.67}, {"member": "RuF2(CO)4", "ωB97M-V": 9.17, "PBE0-D3(BJ)": 9.32, "r²SCAN-D4": 9.36, "B2GP-PLYP-D3(BJ)": 9.51}], "agreement": {"margin": 0.05, "all methods": {"on_each_member's_sign": {"agree": 3, "disagree": 0}, "on_each_pair's_order": {"agree": 2, "disagree": 1}}, "PBE0-D3(BJ) against ωB97M-V": {"on_each_member's_sign": {"agree": 3, "disagree": 0}, "on_each_pair's_order": {"agree": 3, "disagree": 0}, "mean_difference": 0.217, "mean_absolute_difference_as_percent_of_the_mean_size": 2.7, "mean_absolute_difference_in_changes_between_members_as_percent_of_their_mean_size": 8.9}, "r²SCAN-D4 against ωB97M-V": {"on_each_member's_sign": {"agree": 3, "disagree": 0}, "on_each_pair's_order": {"agree": 2, "disagree": 0, "too_close_to_tell": 1}, "mean_difference": 0.353, "mean_absolute_difference_as_percent_of_the_mean_size": 4.5, "mean_absolute_difference_in_changes_between_members_as_percent_of_their_mean_size": 19.2}, "B2GP-PLYP-D3(BJ) against ωB97M-V": {"on_each_member's_sign": {"agree": 3, "disagree": 0}, "on_each_pair's_order": {"agree": 2, "disagree": 1}, "mean_difference": 0.4, "mean_absolute_difference_as_percent_of_the_mean_size": 5.0, "mean_absolute_difference_in_changes_between_members_as_percent_of_their_mean_size": 21.7}}}, {"quantity": "the adiabatic electron affinity, in eV", "methods_and_checks": ["Single points in PySCF, in a triple-zeta basis with diffuse functions (quadruple zeta for CCSD(T)), on ωB97X-D3(BJ) structures, with a shared spin–orbit shift and, unless the value is vertical, zero-point energy. A member may never have been made. Each ion has the lowest form that any start reached. Other isomers weren't searched for, and may lie lower. The check that follows covers only the members that are marked as within it. On 36 measured adiabatic electron affinities of transition metals' compounds (mostly oxides and carbonyls, with only two halides), ωB97M-V is off by a mean of 0.20 eV (9.8%), which passes the limit of 12% that was set beforehand, as do its trends."], "members": [{"member": "Ru(CO)4", "ωB97M-V": 1.7, "PBE0-D3(BJ)": 1.93, "r²SCAN-D4": 2.12, "B2GP-PLYP-D3(BJ)": 1.96, "CCSD(T)": 1.79}, {"member": "RuF(CO)4", "ωB97M-V": 2.49, "PBE0-D3(BJ)": 2.63, "r²SCAN-D4": 2.75, "B2GP-PLYP-D3(BJ)": 2.92}, {"member": "RuF2(CO)4", "note": "RuF2(CO)4⁻ has 1 stretched or broken Ru–C bond (3.50 Å). Without the long bond, its pieces are C3F2O3Ru (Hirshfeld charge -0.91) and CO (Hirshfeld charge -0.09). So this value isn't comparable with an intact ion's. The methods disagree on the form of RuF2(CO)4⁻: another is lower in PBE0-D3(BJ) and r²SCAN-D4, by up to 0.24 eV.", "ωB97M-V": 1.52, "PBE0-D3(BJ)": 1.65, "r²SCAN-D4": 1.75, "B2GP-PLYP-D3(BJ)": 1.77}], "agreement": {"margin": 0.05, "all methods": {"on_each_member's_sign": {"agree": 3, "disagree": 0}, "on_each_pair's_order": {"agree": 3, "disagree": 0}}, "PBE0-D3(BJ) against ωB97M-V": {"on_each_member's_sign": {"agree": 3, "disagree": 0}, "on_each_pair's_order": {"agree": 3, "disagree": 0}, "mean_difference": 0.167, "mean_absolute_difference_as_percent_of_the_mean_size": 8.8, "mean_absolute_difference_in_changes_between_members_as_percent_of_their_mean_size": 10.3}, "r²SCAN-D4 against ωB97M-V": {"on_each_member's_sign": {"agree": 3, "disagree": 0}, "on_each_pair's_order": {"agree": 3, "disagree": 0}, "mean_difference": 0.303, "mean_absolute_difference_as_percent_of_the_mean_size": 15.9, "mean_absolute_difference_in_changes_between_members_as_percent_of_their_mean_size": 19.6}, "B2GP-PLYP-D3(BJ) against ωB97M-V": {"on_each_member's_sign": {"agree": 3, "disagree": 0}, "on_each_pair's_order": {"agree": 3, "disagree": 0}, "mean_difference": 0.313, "mean_absolute_difference_as_percent_of_the_mean_size": 16.5, "mean_absolute_difference_in_changes_between_members_as_percent_of_their_mean_size": 18.6}}}, {"quantity": "the peak of the total cross section for ionisation by electrons, in Å²", "methods_and_checks": ["The binary-encounter-Bethe (BEB) model, on PySCF's Hartree–Fock orbitals with its threshold moved to DFT's ionisation energy, or on G₀W₀'s levels from ωB97X-D3(BJ). Both have core potentials beyond Ne. On 1 measured peak cross section of a transition metal's compound, BEB on Hartree–Fock's levels is off by 0.30 Å² (2.0%), but that is too few to judge."], "members": [{"member": "Ru(CO)4", "BEB on Hartree–Fock's levels": 15.4, "BEB on G₀W₀'s levels": 18.2}, {"member": "RuF(CO)4", "BEB on Hartree–Fock's levels": 15.1, "BEB on G₀W₀'s levels": 18.4}, {"member": "RuF2(CO)4", "BEB on Hartree–Fock's levels": 15.8, "BEB on G₀W₀'s levels": 19.3}], "agreement": {"BEB on G₀W₀'s levels against BEB on Hartree–Fock's levels": {"on_each_member's_sign": {"agree": 3, "disagree": 0}, "on_each_pair's_order": {"agree": 2, "disagree": 1}, "mean_difference": 3.2, "mean_absolute_difference_as_percent_of_the_mean_size": 20.7, "mean_absolute_difference_in_changes_between_members_as_percent_of_their_mean_size": 100.0}}}, {"quantity": "the mean static electronic polarisability, in Å³", "methods_and_checks": ["ωB97M-V without its VV10 term, in PySCF, with all electrons in x2c-TZVPPall and diffuse functions. The polarisability is the electronic part alone, from the dipole in small static fields. The check that follows covers only the members that are marked as within it. On 16 measured polarisabilities (of hydrides, halides, three metallocenes and OsO4), ωB97M-V is off by a mean of 0.31 Å³ (3.6%), which passes the limit of 6% that was set beforehand, as do its trends."], "members": [{"member": "Ru(CO)4", "ωB97M-V": 15.3}, {"member": "RuF(CO)4", "ωB97M-V": 14.3}, {"member": "RuF2(CO)4", "ωB97M-V": 13.7}]}]}